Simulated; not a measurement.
{"formula": "HfCoBi", "space_group": "F-43m", "property": "relaxed structure and formation energy", "method": {"name": "r²SCAN", "program": "dft", "known_error": "On compounds other than oxides and halides in our tests, it missed measured formation enthalpies by 0.06 eV per atom and volumes by 1.6% on average. Its competing phases and elements may have used one too. Put on one zero, their energies agreed within 0.13 meV per atom in nine of ten, but about one magnetic run in fifty ended in another state."}, "notes": ["A learned potential took the relaxation's first steps, and DFT finished it. No distortion of lower symmetry was looked for, except any that an order of spins or orbitals brings, so the crystal may be unstable against one.", "The values with spin–orbit coupling rest on a further run, with no atom moved. All the others leave it out. In our tests on four compounds of Pb, formation energies lay 0.12 eV per atom below measured enthalpies on average without the coupling, and 0.03 below with it.", "The hull is built from a list of measured and predicted phases of these elements, in the same method. Most of those were relaxed by a learned potential and then loosely by DFT, which in a few left the potential's cell as it was.", "In our tests the cohesive energies of 22 transition metals missed by 0.4 eV per atom on average, and a compound carries its elements' errors in proportion.", "Without spin–orbit coupling, which lowers free atoms of Tl, Pb, Bi and Po, the cohesive energy is too high.", "Our list of phases has no other structure of this formula, so none was compared.", "r²SCAN puts the magnetic metals Cr, Fe and Co too low in energy beside many of their compounds, so one that has been made can seem unstable, most of all where that element is among its competing phases. In our tests, the formation energies of CoSb, Co₂P, Zr₂Co, HfCo₂, FeGe, FeSi and Cr₃Si lay about 0.1 to 0.2 eV per atom above measured ones, but those of Pt's alloys with Cr or Fe (CrPt₃, FePt, FePt₃ and Fe₃Pt) lay about as far below."], "caution": "Some of these results are doubtful; see the notes after them.", "structure": {"cell": {"a": 6.151}, "sites": [["Hf", "4a", 0, 0, 0], ["Co", "4c", 0.25, 0.25, 0.25], ["Bi", "4b", 0.5, 0.5, 0.5]], "relaxed_in": "r²SCAN", "before_relaxation": {"source": "a calculated one, made by putting other elements into a structure from the Materials Project or the Crystallography Open Database and relaxing it with the learned potential PET-OMat", "space_group": "F-43m", "cell": {"a": 6.2}, "sites": [["Hf", "4a", 0, 0, 0], ["Co", "4c", 0.25, 0.25, 0.25], ["Bi", "4b", 0.5, 0.5, 0.5]]}}, "values": {"formation_energy_eV_per_atom": -0.322, "energy_above_hull_meV_per_atom": 0, "cohesive_energy_eV_per_atom": 4.78, "band_gap_eV": 1.13, "gap_is_direct": false, "least_direct_gap_eV": 1.65, "density_g_per_cm3": 12.74, "volume_Å3_per_atom": 19.39, "magnetic_order": "none", "formation_energy_with_spin_orbit_eV_per_atom": -0.275, "band_gap_with_spin_orbit_eV": 1.11, "least_direct_gap_with_spin_orbit_eV": 1.66, "dimensions_of_bonding": 3, "is_polar": false, "nearest_neighbours_Å": {"Co–Bi": 2.66, "Hf–Co": 2.66}, "neighbours": {"Hf": "4 Co at 2.66 Å and 6 Bi at 3.08 Å", "Co": "4 Bi at 2.66 Å and 4 Hf at 2.66 Å", "Bi": "4 Co at 2.66 Å and 6 Hf at 3.08 Å"}, "lowest_mixture_of_other_formulas": [{"formula": "HfCo", "space_group": "Pm-3m", "share_of_atoms": 0.667, "formation_energy_eV_per_atom": -0.412, "structure_is_from": "the Materials Project"}, {"formula": "Bi", "share_of_atoms": 0.333}], "energy_above_that_mixture_meV_per_atom": -47}, "notes_on_the_results": {"notes": ["The formation energy is relative to hcp Hf, ferromagnetic fcc Co (lower in r²SCAN than its usual form) and rhombohedral Bi.", "The relaxed crystal is itself among the listed phases, one built by analogy with a form of ZrCoBi.", "No moments survive from a start with parallel spins.", "The band gap is indirect, from Γ to X. The least direct gap lies at a point near k = (0.08, 0.08, 0). Here k is in the reciprocal axes of the conventional cell.", "Spin–orbit coupling narrows the gap in r²SCAN little, if at all. In our tests on such compounds of Pb, Bi or Po, that gap was typically 20 to 30% narrower than HSE06's, which may itself be too wide."]}, "run_times": {"relaxation_and_ground_state": ["r²SCAN single point, 3 runs (3 atoms): from 5 s (9×9×9 k-mesh) to 8 s (6×6×6 k-mesh, spin-polarised) on 4 vCPUs (AMD EPYC), summing to 19 s.", "r²SCAN relaxation (3 atoms, 6×6×6 k-mesh, 4 steps): 8 s on 4 vCPUs (AMD EPYC).", "r²SCAN single point with band energies, 3 runs (3 atoms, 6×6×6 k-mesh): from 5 s (bands at 9 k-points) to 8 s (bands at 46 k-points) on 4 vCPUs (AMD EPYC), summing to 19 s.", "r²SCAN+SOC single point with band energies (3 atoms, 5×5×5 k-mesh, bands at 9 k-points): 9 s on 4 vCPUs (AMD EPYC).", "Together these used 3.7 vCPU-minutes."]}}